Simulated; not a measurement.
{"formula": "Rb3Tm2BiTe6", "space_group": "C2/m", "property": "refractive index and optical absorption", "method": {"name": "r²SCAN+rVV10 by independent particles, moved to HSE06's gap, without excitons, local fields, phonons or spin–orbit coupling", "program": "our DFT code", "known_error": "We have no test with 4f electrons held in the core, and in our tests on 54 other crystals with direct gaps over 1.2 eV, it missed the refractive index measured below the gap by 3% on average."}, "notes": ["The onsets share the error of HSE06's gap. In our tests on 56 compounds of Tl, Pb or Bi, HSE06 without spin–orbit coupling missed the measured gap by 0.5 eV on average, and was usually too wide.", "Coordinates of k are in the reciprocal axes of the conventional cell.", "The remaining notes are on the crystal's structure and ground state.", "Tm is calculated as trivalent, with its 4f electrons held in the core, so their moment and levels are left out. Its PAW file is pslibrary's, regenerated with an added f projector that was set by agreement with VASP.", "Tm's empty 4f level may really lie below the conduction band, and narrow the gap.", "Without spin–orbit coupling, the gap in r²SCAN+rVV10 of a compound of Pb, Bi or Po can be far wider than the real one, as it is in PbTe and Bi₂Te₃."], "structure": {"cell": {"a": 7.77, "b": 13.456, "c": 8.806, "beta": 107.1}, "sites": [["Rb", "2a", 0, 0, 0], ["Rb", "4g", 0, 0.3364, 0], ["Tm", "4h", 0, 0.1671, 0.5], ["Bi", "2d", 0, 0.5, 0.5], ["Te", "4i", 0.2251, 0, 0.6996], ["Te", "8j", 0.2376, 0.3294, 0.7008]], "relaxed_in": "r²SCAN+rVV10", "starting_structure": "a calculated one from the Alexandria database"}, "values": {"refractive_index_at_long_wavelengths": 2.67, "electronic_permittivity": 7.14, "refractive_index_at_589_nm": 3.02, "refractive_index_at_589_nm_by_polarisation": {"perpendicular to the ab plane": 2.78, "along b": 3.14, "along a": 3.14}, "birefringence_at_long_wavelengths": 0.212, "birefringence_at_589_nm": 0.361, "abbe_number": 5.2, "onset_of_direct_absorption_at_1_per_μm_eV": 2.98, "onset_above_band_gap_eV": 0.24, "onset_of_direct_absorption_at_10_per_μm_eV": 2.98, "direct_absorption_at_589_nm_per_μm": 0, "efficiency_of_an_ideal_solar_cell_0.5_μm_thick_by_direct_absorption_percent": 4.3}, "ground_state": {"method": "r²SCAN+rVV10", "program": "our DFT code", "energy_above_hull_meV_per_atom": 1, "magnetic_order_without_4f_moments": "none"}, "notes_on_the_results": {"notes": ["Every transition is moved up by 0.35 eV, which makes the least direct gap 2.98 eV, as in HSE06. The band gap in HSE06 is 2.74 eV, and without phonons nothing is absorbed between the two.", "The transition across r²SCAN+rVV10's least direct gap, at a point near k = (0.09, 0.33, −0.11), is allowed: its Kane energy 2|p|²/m is 2.36 eV, as a mean over polarisations.", "The polarisations' onsets lie close together: their spread, from where one reaches 1 per μm to where all do, is 0.06 eV.", "Up to 10 eV, the mean ε₂, smoothed by 0.1 eV, has peaks of 20 at 3.7 eV, 6.5 at 5.7 eV and 6.1 at 6.8 eV.", "Sunlight (AM1.5G) offers 3.6 mA/cm² above the band gap of 2.74 eV, of which a film 500 nm thick on a mirror, with no reflection at its front, absorbs 1.9 by direct transitions. With only the radiative loss of a perfect absorber with that gap, a film's efficiency would be 4.3%.", "With Bi, spin–orbit coupling could lower the edge by anything from almost nothing to about 1.2 eV, and no value from this spectrum is corrected for that. The 4f electrons of Tm are held in the core, so every transition from or to them is missing, and the real crystal can absorb light below these onsets."]}, "run_times": {"this_property": ["Our DFT code, HSE06 single point with band energies (12 atoms, 3×3×3 k-mesh, bands at 9 k-points): 8.4 min on 16 vCPUs (Intel Xeon).", "Our DFT code, r²SCAN+rVV10 single point with independent-particle optics (12 atoms, 45 k-points, 165 bands, k·p interpolation between the k-points): 2.8 min on 4 vCPUs (Intel Xeon).", "Our DFT code, r²SCAN+rVV10 single point with independent-particle optics (12 atoms, 45 k-points, 1 k-point for the optics, 40 empty bands): 71 s on 4 vCPUs (Intel Xeon).", "Together these used 2.5 vCPU-hours."]}}